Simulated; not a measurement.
{"formula": "CsRb3Cl4", "space_group": "Pm-3m", "property": "spin–orbit splittings at the band edges", "method": {"name": "r²SCAN with spin–orbit coupling", "program": "dft", "known_error": "In our tests on 11 semiconductors with no atom heavier than tellurium, r²SCAN's split-off energies were typically 5% under the measured ones (in Carrier and Wei, arXiv:cond-mat/0403409), while its gaps are usually too narrow, and its spin splittings have had only one test against measurement (Sakano et al., arXiv:1205.3005)."}, "notes": ["The bands, and so the gap, were made self-consistent with spin–orbit coupling, with no atom moved.", "The crystal has an inversion, which with time reversal keeps every level twofold, so no band's spins are split.", "The remaining notes are on the crystal's structure and ground state.", "The gap of a halide in r²SCAN+rVV10 is typically 25 to 35% too narrow, by our tests."], "caution": "The crystal's structure or ground state is in some doubt; see the notes after the results.", "values": {"r²SCAN_gap_without_the_coupling_eV": 5.39, "r²SCAN_gap_with_the_coupling_eV": 5.32, "valence_top_at": "Γ", "conduction_bottom_at": "Γ", "valence_spin_splitting_meV": 0, "valence_spin_splitting_coefficient_α_eV_Å": 0, "conduction_spin_splitting_meV": 0, "conduction_spin_splitting_coefficient_α_eV_Å": 0}, "structure": {"cell": {"a": 6.662}, "sites": [["Cs", "1a", 0, 0, 0], ["Rb", "3c", 0, 0.5, 0.5], ["Cl", "1b", 0.5, 0.5, 0.5], ["Cl", "3d", 0.5, 0, 0]], "relaxed_in": "r²SCAN+rVV10", "starting_structure": "a calculated one from the Open Quantum Materials Database"}, "ground_state": {"method": "r²SCAN+rVV10", "program": "dft", "energy_above_hull_meV_per_atom": 26, "magnetic_order": "none"}, "notes_on_the_results": {"notes": ["Without the coupling, the valence edge at Γ has three levels within 1.0 meV. With it, the second pair of levels there lies under 1 meV lower than the first, and the third 187 meV lower. The closest fit to one threefold level has a split-off energy of 187 meV. That doesn't count as a value, since without the coupling another level lies only 246 meV beyond them, and may be among those pairs.", "Without the coupling, the conduction edge isn't a threefold level that lies clear of the other bands, so it gets no split-off energy.", "The remaining notes are on the crystal's structure and ground state.", "The crystal's relaxation began in space group Pm with 8 atoms in the primitive cell, and ended within 0.03 Å of the higher symmetry of space group Pm-3m.", "Another structure of this formula, one from Alexandria in space group Cmmm, lies 6 meV per atom below the crystal."]}, "run_times": {"this_property": ["r²SCAN single point, 2 runs (8 atoms): 9 s (36 k-points) and 42 s (128 k-points) on 4 vCPUs (Intel Xeon).", "r²SCAN single point with band energies (8 atoms, 36 k-points, bands at 96 k-points): 13 s on 16 vCPUs (Intel Xeon).", "r²SCAN single point with band energies (8 atoms, 36 k-points, bands at 5 k-points): 16 s on 4 vCPUs (Intel Xeon).", "r²SCAN+SOC single point with band energies (8 atoms, 36 k-points, with a search for the band edges over many further k-points): 17 s on 16 vCPUs (Intel Xeon).", "Together these used 12 vCPU-minutes."]}}